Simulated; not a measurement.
{"formula": "KBa3NpS6", "space_group": "R-3c", "property": "band gap", "method": {"name": "HSE06, without phonons or spin–orbit coupling", "program": "dft", "known_error": "We have no test on such magnets, and in our tests on four magnetic dioxides of actinides HSE06 missed the measured gap by 0.3 eV on average."}, "notes": ["Spin–orbit coupling, which is left out, splits a partly filled f shell, and may change this gap markedly.", "Coordinates of k are in the reciprocal axes of the conventional cell.", "The remaining notes are on the crystal's structure and ground state.", "A partly filled 5f shell has several states in r²SCAN, and a calculation can end in one that is up to 0.1 eV per atom above the lowest, with another gap and another ranking of the magnetic orders.", "The ground state's moments on neptunium are the spins alone, without the orbital moments that spin–orbit coupling brings. The real moments on neptunium, and their order, may be quite different, or they may vanish.", "r²SCAN puts the filled 5f levels of neptunium too high and the empty ones too low, so the real gap may be much wider than r²SCAN's.", "r²SCAN+rVV10 can choose the wrong magnetic order, or give one to a crystal that really has none."], "caution": "Some of these results are doubtful; see the notes after them.", "structure": {"cell": {"a": 12.06, "c": 15.102}, "sites": [["K", "6a", 0, 0, 0.25], ["Ba", "18e", 0.3682, 0, 0.25], ["Np", "6b", 0, 0, 0], ["S", "36f", 0.026, 0.1895, 0.4001]], "relaxed_in": "r²SCAN+rVV10", "starting_structure": "a guess, made by putting other elements into another crystal's structure, and relaxing or resizing it with learned potentials"}, "values": {"band_gap_eV": 1.89, "gap_type": "indirect, but nearly direct", "valence_top_at": "zone-boundary point k = (0, 0.5, 1)", "conduction_bottom_at": "zone-boundary point k = (0, 0, 1.5)", "least_direct_gap_eV": 1.91, "least_direct_gap_at": "zone-boundary point k = (0, 0.5, 1)", "band_gap_with_spin_orbit_eV": null}, "ground_state": {"method": "r²SCAN+rVV10", "program": "dft", "energy_above_hull_meV_per_atom": 1, "band_gap_eV": 0.84, "band_gap_with_spin_orbit_eV": 0.55, "magnetic_order": "antiferromagnetic"}, "notes_on_the_results": {"notes": ["HSE06's state is the lower of two that were found with the d or f orbitals filled differently, by 25 meV per atom.", "HSE06 with spin–orbit coupling isn't set up here for magnets. The change that the coupling makes in r²SCAN+rVV10 would leave a gap of 1.61 eV, but what it does to this partly filled shell there needn't hold in HSE06.", "The remaining notes are on the crystal's structure and ground state.", "A run with spin–orbit coupling can settle in several states, so it was started both afresh and from the saved density of a run without the coupling. The start from the density gives the values with the coupling, since it ended 195 meV per Np atom below the fresh start, which had a gap of 0.12 eV. These starts can't rule out a still lower state. Each run that read the density was on the DFT code, and its time includes a repeat of the run that saved it."]}, "run_times": {"this_property": ["HSE06 single point with band energies (22 atoms, 3×3×3 k-mesh, bands at 4 k-points, spin-polarised): 44 min on 16 vCPUs (Intel Xeon).", "HSE06 single point with band energies (22 atoms, 3×3×3 k-mesh, bands at 4 k-points, spin-polarised): 11 min on 32 vCPUs (Intel Xeon).", "PBEsol+U single point, 2 runs (22 atoms, 4 k-points, spin-polarised): 16 to 31 s each on 4 vCPUs (Intel Xeon).", "PBEsol+U search for the lowest filling of the orbitals (22 atoms, 4 k-points, spin-polarised, light settings): 95 s on 4 vCPUs (Intel Xeon).", "Together these used 18 vCPU-hours."]}}